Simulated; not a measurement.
{"formula": "RbMgF3", "space_group": "Pm-3m", "property": "refractive index and optical absorption", "method": {"name": "r²SCAN by independent particles, moved to HSE06's gap, without excitons, local fields, phonons or spin–orbit coupling", "program": "dft", "known_error": "In our tests on 54 crystals with direct gaps over 1.2 eV, it missed the refractive index measured below the gap by 3% on average, while Abbe numbers were about a quarter too high, and absorption near the edge was often only half the measured."}, "notes": ["The onsets rest on HSE06's gap, which is too narrow in such halides, and leave out excitons, which lower a real edge and so take back part of that error. In our tests on five, that gap lay from 1.5 eV under the measured edge of absorption to 0.3 above it.", "The remaining notes are on the crystal's structure and ground state.", "The gap of a halide in r²SCAN is typically 25 to 35% too narrow, by our tests."], "values": {"refractive_index_at_long_wavelengths": 1.45, "electronic_permittivity": 2.11, "refractive_index_at_589_nm": 1.46, "abbe_number": 120, "onset_of_direct_absorption_at_1_per_μm_eV": 9.74, "onset_above_band_gap_eV": 0.13, "onset_of_direct_absorption_at_10_per_μm_eV": 10.27, "direct_absorption_at_589_nm_per_μm": 0, "efficiency_of_an_ideal_solar_cell_0.5_μm_thick_by_direct_absorption_percent": 0.0}, "structure": {"cell": {"a": 4.06}, "sites": [["Rb", "1a", 0, 0, 0], ["Mg", "1b", 0.5, 0.5, 0.5], ["F", "3c", 0, 0.5, 0.5]], "relaxed_in": "r²SCAN", "starting_structure": "a calculated one from the Materials Project"}, "ground_state": {"method": "r²SCAN", "program": "dft", "energy_above_hull_meV_per_atom": 0, "magnetic_order": "none"}, "notes_on_the_results": {"notes": ["Every transition is moved up by 1.26 eV, which makes the least direct gap 9.73 eV, as in HSE06. The band gap in HSE06 is 9.61 eV, and without phonons nothing is absorbed between the two.", "The transition across r²SCAN's least direct gap, at Γ, is allowed: its Kane energy 2|p|²/m is 9.56 eV, as a mean over polarisations. That is summed over the 3 transitions within about 0.03 eV of the lowest.", "Up to 17 eV, the mean ε₂, smoothed, has peaks of 2.8 at 13.6 eV and 1.5 at 15.4 eV."]}, "run_times": {"this_property": ["HSE06 single point with band energies (5 atoms, 5×5×5 k-mesh, bands at 2 k-points): 7 s on 16 vCPUs (AMD EPYC).", "r²SCAN single point with independent-particle optics, 2 runs (5 atoms, 256 k-points): 4 s (1 k-point for the optics, 13 empty bands) and 9 s (19 empty bands) on 4 vCPUs (AMD EPYC).", "Together these used 2.7 vCPU-minutes."]}}